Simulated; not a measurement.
{"formula": "Ba2SrMg", "space_group": "P4/mmm", "property": "relaxed structure and formation energy", "method": {"name": "r²SCAN", "program": "dft", "known_error": "On alloys and other crystals with few anions or none in our tests, it missed measured formation enthalpies by 0.05 eV per atom and volumes by 1.5% on average. Its competing phases and elements may have used any of our builds. Put on one zero, their energies agreed within 0.13 meV per atom in nine of ten, but about one magnetic run in fifty ended in another state."}, "notes": ["A learned potential took the relaxation's first steps, and DFT finished it. No distortion of lower symmetry was looked for, except any that an order of spins or orbitals brings, so the crystal may be unstable against one.", "The hull is built from a list of measured and predicted phases of these elements, in the same method. Most of those were relaxed by a learned potential and then loosely by DFT, which in a few left the potential's cell as it was.", "The states at the Fermi level are averaged over about 0.1 eV.", "The formation energy is relative to bcc Ba, fcc Sr (ferromagnetic in r²SCAN, unlike the real metal; the moments lower that metal by about 8 meV per Sr atom) and hcp Mg.", "Our list of phases has no other structure of this formula, so none was compared."], "caution": "Some of these results are doubtful; see the notes after them.", "structure": {"cell": {"a": 4.41, "c": 10.824}, "sites": [["Ba", "2g", 0, 0, 0.3063], ["Sr", "1c", 0.5, 0.5, 0], ["Mg", "1d", 0.5, 0.5, 0.5]], "relaxed_in": "r²SCAN", "before_relaxation": {"source": "a calculated one from the Alexandria database", "space_group": "P4/mmm", "cell": {"a": 4.403, "c": 10.492}, "sites": [["Ba", "2g", 0, 0, 0.2998], ["Sr", "1c", 0.5, 0.5, 0], ["Mg", "1d", 0.5, 0.5, 0.5]]}}, "values": {"formation_energy_eV_per_atom": -0.028, "energy_above_hull_meV_per_atom": 26, "cohesive_energy_eV_per_atom": 1.92, "band_gap_eV": 0.0, "states_at_fermi_level_per_eV_per_atom": 0.96, "unenhanced_sommerfeld_coefficient_mJ_per_K2_per_mol_of_atoms": 2.25, "density_g_per_cm3": 3.05, "volume_Å3_per_atom": 52.61, "magnetic_order": "ferromagnetic", "kind_of_order_is_decided_in_this_method": false, "net_moment_μB_per_formula_unit": 0.4, "dimensions_of_bonding": 3, "is_polar": false, "nearest_neighbours_Å": {"Ba–Mg": 3.76, "Sr–Sr": 4.41}, "neighbours": {"Ba": "4 Mg at 3.76 Å, 5 Ba (1 at 4.19 and 4 at 4.41 Å) and 4 Sr at 4.55 Å", "Sr": "4 Sr at 4.41 Å and 8 Ba at 4.55 Å [cuboctahedron]", "Mg": "8 Ba at 3.76 Å [cube]"}, "lowest_mixture_of_other_formulas": [{"formula": "Ba13Sr2", "space_group": "P-1", "share_of_atoms": 0.574, "formation_energy_eV_per_atom": -0.022, "structure_is_from": "Alexandria"}, {"formula": "SrMg2", "space_group": "P6_3/mmc", "share_of_atoms": 0.375, "formation_energy_eV_per_atom": -0.111, "structure_is_from": "the Materials Project"}, {"formula": "BaSr17", "space_group": "C2/m", "share_of_atoms": 0.051, "formation_energy_eV_per_atom": -0.006, "structure_is_by_analogy": true}], "energy_above_that_mixture_meV_per_atom": 26}, "notes_on_the_results": {"notes": ["The relaxed crystal is itself among the listed phases, one from Alexandria.", "The magnetic order is undecided, since no order with opposed spins was tried. DFT often gives a metal weak moments that the real one lacks, so this one's may not be real."]}, "run_times": {"relaxation_and_ground_state": ["The learned potential PET-MAD, first guess at the structure, which DFT may not use (4 atoms): 9 s on 4 vCPUs (AMD EPYC).", "r²SCAN single point, 4 runs (4 atoms): from 5 s (144 k-points, light settings) to 18 s (75 k-points, spin-polarised) on 4 vCPUs (AMD EPYC), summing to 51 s.", "r²SCAN relaxation (4 atoms, 196 k-points, spin-polarised, 5 steps): 41 s on 4 vCPUs (AMD EPYC).", "r²SCAN relaxation, 2 runs (4 atoms, 968 k-points): 14 s (6 steps) and 32 s (spin-polarised, 4 steps) on 16 vCPUs (AMD EPYC).", "r²SCAN single point with band energies (4 atoms, 968 k-points, bands at 121 k-points, spin-polarised): 26 s on 16 vCPUs (AMD EPYC).", "Together these used 26 vCPU-minutes."]}}